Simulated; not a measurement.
{"formula": "Li2CuNiF6", "space_group": "P2_1/c", "property": "magnetic ground state among collinear orders", "method": {"name": "r²SCAN+U (U = 3 eV on Cu and 2.4 eV on Ni)", "program": "dft", "known_error": "On oxides and halides with a U in our tests, it told rightly whether a magnet has a net moment or is an antiferromagnet in 158 of 184, missed measured ordered moments by 0.3 μB on average, and gave an order to 10 of 11 that really have none. Its competing phases and elements may have used any of our builds. Put on one zero, their energies agreed within 0.13 meV per atom in nine of ten, but about one magnetic run in fifty ended in another state."}, "notes": ["The moments are spins alone, and a site's is that within a sphere whose radius is about 0.4 of its atom's shortest bond.", "In our tests on five chlorides and bromides, the gap in r²SCAN with a U was up to 1.5 eV too narrow. We have tested no fluoride, whose gap may be several eV too narrow.", "Where Cu is beyond divalent, the gap and the moments can be false: r²SCAN with a U gave both to LaCuO₃, whose films are paramagnetic metals (Wang et al., arXiv:2504.07369, 2025)."], "caution": "Some of these results are doubtful; see the notes after them.", "structure": {"cell": {"a": 4.993, "b": 5.13, "c": 9.191, "beta": 121.53}, "sites": [["Li", "4e", 0.2482, 0.0341, 0.7396], ["Cu", "2a", 0, 0, 0], ["Ni", "2d", 0.5, 0, 0.5], ["F", "4e", 0.0956, 0.1792, 0.436], ["F", "4e", 0.2377, 0.6728, 0.4127], ["F", "4e", 0.4102, 0.1062, 0.2694]], "relaxed_in": "r²SCAN+U (U = 3 eV on Cu and 2.4 eV on Ni)", "starting_structure": "a calculated one from the Alexandria database"}, "values": {"magnetic_order": "antiferromagnetic", "kind_of_order_is_decided_in_this_method": false, "net_moment_μB_per_formula_unit": 0.0, "site_moments_μB": {"Cu": [0.8, -0.8], "Ni": [1.74, -1.74]}, "list_of_orders": [{"order": "the ground state's order (spins opposed in all of the Cu–Ni pairs at 3.58 Å, none at 3.92 Å and none of the Cu–Cu pairs at 4.99 Å)", "energy_meV_per_magnetic_atom": -17.8}, {"order": "spins opposed in all of the Cu–Ni pairs at 3.58 Å, half at 3.92 Å and none of the Cu–Cu pairs at 4.99 Å", "energy_meV_per_magnetic_atom": -17.7}, {"order": "Cu opposed to Ni (spins opposed in all of the Cu–Ni pairs at 3.58 Å, all at 3.92 Å and none of the Cu–Cu pairs at 4.99 Å)", "energy_meV_per_magnetic_atom": -17.5}, {"order": "parallel spins", "energy_meV_per_magnetic_atom": 0}]}, "ground_state": {"method": "r²SCAN+U", "program": "dft", "energy_above_hull_meV_per_atom": 23}, "notes_on_the_results": {"notes": ["By their coarse meshes of k-points, the list's energies can be several meV off.", "The magnetic order is undecided, since the lowest states are too close to rank with confidence. One of them has a net moment of 1.0 μB per formula unit, and the values are for another. Spins are opposed in all of the Cu–Ni pairs at 3.58 Å and in none at 3.92 Å. The spins form alternating (010) layers, 2.6 Å apart.", "This is the lowest state found from 20 collinear starts. The list's distances and energies, per Cu or Ni atom, are from rougher runs with fewer k-points, on the structure relaxed from parallel spins. With the full k-points, and relaxed only where that promised a gain, this state lies 17.8 meV per Cu or Ni atom below parallel spins. Relaxing this order promised next to no gain, so its structure is the one to which the parallel start relaxed. The gap depends on the order: in r²SCAN+U and on the same k-points, another state, with a net moment of 1.0 μB per formula unit, has a gap that is 0.16 eV narrower. The list leaves out further states, from −10.2 up.", "The electrons with a U may settle in several states, and this is the lowest that a search found in this cell."]}}